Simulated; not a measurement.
{"formula": "CaV4O10", "space_group": "Pmm2", "property": "infrared spectrum", "method": {"name": "r²SCAN+U (U = 1 eV on V), from the harmonic vibrations at Γ and the Born charges, with those charges from Berry phases, and with the electronic permittivity in HSE06", "program": "dft", "known_error": "In our tests of r²SCAN on 200 measured infrared and Raman lines of 41 crystals, half of the frequencies were within 1.6% and nine in ten within 7%, soft ones worst, but no intensity was compared with a measurement; none of those tests was on a magnet."}, "notes": ["In our tests HSE06's electronic permittivity was 5% below the measured one in MnO, and 7 to 25% below PBEsol+U's in four oxides.", "By symmetry, the optical modes are 6A2, seen in Raman spectra alone; and 14A1 + 8B1 + 14B2, seen in both Raman and infrared spectra.", "Only a few kinds of bond are examined in naming a mode's motion, so it may also stretch others.", "The lines are at their harmonic, transverse frequencies. Stability away from Γ wasn't calculated. Intensities are areas, averaged over directions and for a mole of the formula as it's written. A relative one has the largest as 100, and is null where symmetry forbids the line. Brackets give the direction of the field that is absorbed. Only the main shares of the kinetic energy are given.", "The remaining notes are on the crystal's structure and ground state.", "r²SCAN+U can choose the wrong magnetic order, or give one to a crystal that really has none.", "A U can give moments to a compound with one d electron that really has none, as it does the metal SrVO₃, and VO₂, whose ions really pair."], "caution": "The crystal's structure or ground state is in some doubt; see the notes after the results.", "values": {"infrared_active_lines": 36, "strongest_line_cm-1": 537, "its_intensity_km_per_mol": 5143, "total_intensity_km_per_mol": 16945, "highest_polar_longitudinal_frequency_cm-1": 1096, "lines": [{"frequency_cm-1": 81, "symmetry": "A2", "relative_intensity": null, "raman_active": true, "kinetic_energy": "V 63%, O 37%"}, {"frequency_cm-1": 82, "symmetry": "A1 (∥ c)", "relative_intensity": 0, "raman_active": true, "kinetic_energy": "O 54%, V 37%"}, {"frequency_cm-1": 88, "symmetry": "B2 (∥ b)", "relative_intensity": 0, "raman_active": true, "kinetic_energy": "V 53%, O 47%"}, {"frequency_cm-1": 135, "symmetry": "B1 (∥ a)", "relative_intensity": 3, "raman_active": true, "kinetic_energy": "V 47%, O 35%, Ca 19%"}, {"frequency_cm-1": 147, "symmetry": "B2 (∥ b)", "relative_intensity": 0, "raman_active": true, "kinetic_energy": "O 43%, V 42%"}, {"frequency_cm-1": 153, "symmetry": "A1 (∥ c)", "relative_intensity": 0, "raman_active": true, "kinetic_energy": "O 64%, V 24%"}, {"frequency_cm-1": 173, "symmetry": "A2", "relative_intensity": null, "raman_active": true, "kinetic_energy": "O 53%, V 47%"}, {"frequency_cm-1": 192, "symmetry": "B2 (∥ b)", "relative_intensity": 6, "raman_active": true, "kinetic_energy": "Ca 60%, V 21%, O 19%"}, {"frequency_cm-1": 209, "symmetry": "B1 (∥ a)", "relative_intensity": 7, "raman_active": true, "kinetic_energy": "O 44%, Ca 44%"}, {"frequency_cm-1": 225, "symmetry": "B2 (∥ b)", "relative_intensity": 3, "raman_active": true, "kinetic_energy": "O 65%, V 32%"}, {"frequency_cm-1": 232, "symmetry": "B1 (∥ a)", "relative_intensity": 0, "raman_active": true, "kinetic_energy": "O 80%, Ca 16%"}, {"frequency_cm-1": 237, "symmetry": "A1 (∥ c)", "relative_intensity": 4, "raman_active": true, "kinetic_energy": "Ca 51%, O 35%"}, {"frequency_cm-1": 254, "symmetry": "A1 (∥ c)", "relative_intensity": 0, "raman_active": true, "kinetic_energy": "O 53%, V 33%"}, {"frequency_cm-1": 259, "symmetry": "B2 (∥ b)", "relative_intensity": 3, "raman_active": true, "kinetic_energy": "O 84%"}, {"frequency_cm-1": 259, "symmetry": "A2", "relative_intensity": null, "raman_active": true, "kinetic_energy": "O 80%, V 20%"}, {"frequency_cm-1": 271, "symmetry": "B1 (∥ a)", "relative_intensity": 0, "raman_active": true, "kinetic_energy": "O 70%, V 26%"}, {"frequency_cm-1": 277, "symmetry": "B1 (∥ a)", "relative_intensity": 10, "raman_active": true, "kinetic_energy": "O 73%, V 27%"}, {"frequency_cm-1": 285, "symmetry": "A2", "relative_intensity": null, "raman_active": true, "kinetic_energy": "O 58%, V 42%"}, {"frequency_cm-1": 301, "symmetry": "A1 (∥ c)", "relative_intensity": 0, "raman_active": true, "kinetic_energy": "O 89%"}, {"frequency_cm-1": 321, "symmetry": "A1 (∥ c)", "relative_intensity": 0, "raman_active": true, "kinetic_energy": "O 86%"}, {"frequency_cm-1": 322, "symmetry": "B2 (∥ b)", "relative_intensity": 0, "raman_active": true, "kinetic_energy": "O 76%, V 20%"}, {"frequency_cm-1": 370, "symmetry": "B2 (∥ b)", "relative_intensity": 0, "raman_active": true, "kinetic_energy": "O 52%, V 48%"}, {"frequency_cm-1": 371, "symmetry": "A1 (∥ c)", "relative_intensity": 0, "raman_active": true, "kinetic_energy": "O 97%"}, {"frequency_cm-1": 374, "symmetry": "B1 (∥ a)", "relative_intensity": 5, "raman_active": true, "kinetic_energy": "O 84%"}, {"frequency_cm-1": 412, "symmetry": "B2 (∥ b)", "relative_intensity": 9, "raman_active": true, "kinetic_energy": "O 75%, V 25%"}, {"frequency_cm-1": 418, "symmetry": "A1 (∥ c)", "relative_intensity": 0, "raman_active": true, "kinetic_energy": "O 63%, V 37%"}, {"frequency_cm-1": 484, "symmetry": "B2 (∥ b)", "relative_intensity": 80, "raman_active": true, "kinetic_energy": "O 70%, V 30%"}, {"frequency_cm-1": 486, "symmetry": "A1 (∥ c)", "relative_intensity": 3, "raman_active": true, "kinetic_energy": "V 50%, O 50%"}, {"frequency_cm-1": 510, "symmetry": "A1 (∥ c)", "relative_intensity": 7, "raman_active": true, "kinetic_energy": "O 62%, V 38%"}, {"frequency_cm-1": 523, "symmetry": "B2 (∥ b)", "relative_intensity": 0, "raman_active": true, "kinetic_energy": "O 100%"}, {"frequency_cm-1": 532, "symmetry": "A2", "relative_intensity": null, "raman_active": true, "kinetic_energy": "O 78%, V 22%"}, {"frequency_cm-1": 536, "symmetry": "A1 (∥ c)", "relative_intensity": 0, "raman_active": true, "kinetic_energy": "O 95%"}, {"frequency_cm-1": 537, "symmetry": "B1 (∥ a)", "relative_intensity": 100, "raman_active": true, "kinetic_energy": "O 80%, V 20%"}, {"frequency_cm-1": 644, "symmetry": "A1 (∥ c)", "relative_intensity": 0, "raman_active": true, "kinetic_energy": "O 63%, V 37%"}, {"frequency_cm-1": 678, "symmetry": "A2", "relative_intensity": null, "raman_active": true, "kinetic_energy": "O 93%"}, {"frequency_cm-1": 679, "symmetry": "B1 (∥ a)", "relative_intensity": 0, "raman_active": true, "kinetic_energy": "O 93%"}, {"frequency_cm-1": 703, "symmetry": "B2 (∥ b)", "relative_intensity": 19, "raman_active": true, "kinetic_energy": "O 92%"}, {"frequency_cm-1": 872, "symmetry": "B2 (∥ b)", "relative_intensity": 26, "raman_active": true, "kinetic_energy": "O 84%, V 16%", "motion": "stretches V–O"}, {"frequency_cm-1": 924, "symmetry": "B2 (∥ b)", "relative_intensity": 1, "raman_active": true, "kinetic_energy": "O 78%, V 22%", "motion": "stretches V–O"}, {"frequency_cm-1": 935, "symmetry": "A1 (∥ c)", "relative_intensity": 29, "raman_active": true, "kinetic_energy": "O 76%, V 24%", "motion": "stretches V–O"}, {"frequency_cm-1": 1055, "symmetry": "B2 (∥ b)", "relative_intensity": 0, "raman_active": true, "kinetic_energy": "O 76%, V 24%", "motion": "stretches V–O"}, {"frequency_cm-1": 1062, "symmetry": "A1 (∥ c)", "relative_intensity": 11, "raman_active": true, "kinetic_energy": "O 74%, V 26%", "motion": "stretches V–O"}]}, "structure": {"cell": {"a": 3.578, "b": 11.289, "c": 4.816}, "sites": [["Ca", "1a", 0, 0, 0], ["V", "2g", 0, 0.3492, 0.2222], ["V", "2h", 0.5, 0.1552, 0.462], ["O", "1b", 0, 0.5, 0.3279], ["O", "1c", 0.5, 0, 0.3097], ["O", "2g", 0, 0.1768, 0.3204], ["O", "2g", 0, 0.3504, 0.8956], ["O", "2h", 0.5, 0.1274, 0.7976], ["O", "2h", 0.5, 0.3217, 0.3344]], "relaxed_in": "r²SCAN+U (U = 1 eV on V)", "starting_structure": "a calculated one from the Alexandria database"}, "ground_state": {"method": "r²SCAN+U", "program": "dft", "energy_above_hull_meV_per_atom": 39, "magnetic_order": "antiferromagnetic"}, "notes_on_the_results": {"notes": ["The Born charges, as means over directions and each element's atoms, are 2.70 for Ca, 4.39 for V and −2.03 for O. A line's dipole needn't follow from the mean Born charges, since their principal values run from 2.79 to 6.09 for V and from −6.52 to −0.47 for O.", "The remaining notes are on the crystal's structure and ground state.", "Learned potentials relaxed some other structures of this formula and put them higher, and DFT didn't calculate them, so one may still be lower."]}, "run_times": {"this_property": ["r²SCAN+U finite-difference Γ-point phonons with their ground state (30 atoms, 96 k-points, spin-polarised): 31 min on 16 vCPUs (AMD EPYC).", "r²SCAN+U single point with Berry-phase polarisation, 34 runs (30 atoms, 7×7×7 k-mesh, spin-polarised): 96 s to 5.0 min each on 16 vCPUs (AMD EPYC), summing to 2.0 h.", "HSE06 single point (30 atoms, 25 k-points, spin-polarised): 8.8 min on 16 vCPUs (AMD EPYC).", "HSE06 DFPT permittivity and Born charges with their ground state (30 atoms, 25 k-points, further k-points of its own for the field's response, spin-polarised): 12 min on 32 vCPUs (AMD EPYC).", "Together these used 49 vCPU-hours."]}}